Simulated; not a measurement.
{"formula": "HfZrAs2S2", "space_group": "Imm2", "property": "electric field gradients and quadrupole couplings", "method": {"name": "r²SCAN", "program": "dft", "known_error": "In our tests on 74 crystals, 83 quadrupole couplings of various elements lay typically 10% from the measured ones, and within 25% four times in five, though small ones can be far off."}, "notes": ["The gradients are for atoms at rest. Vzz is the tensor's principal value of largest size. A coupling is the size of eQVzz/h, for the isotope's tabulated quadrupole moment Q (Stone, IAEA, INDC(NDS)-0833, 2021). A site's number counts its element's sites in the structure's order.", "Spin–orbit coupling is left out, which can move the gradients at and beside Hf. In our tests it moved some heavy elements' by next to nothing, and Bi's in Bi₂Se₃ by over half."], "caution": "Some of these results are doubtful; see the notes after them.", "values": {"sites": {"Hf": {"Vzz_1e21_V_per_m2": 8.2, "asymmetry": 0.63, "isotope": "177Hf", "quadrupole_coupling_size_MHz": 669, "highest_NQR_line_MHz": 137}, "Zr": {"Vzz_1e21_V_per_m2": 2.84, "asymmetry": 0.76, "isotope": "91Zr", "quadrupole_coupling_size_MHz": 12.1, "highest_NQR_line_MHz": 3.33}, "As": {"Vzz_1e21_V_per_m2": 19.8, "asymmetry": 0.43, "Vzz_axis": "along b (towards a neighbouring As)", "isotope": "75As", "quadrupole_coupling_size_MHz": 149, "highest_NQR_line_MHz": 76.5}, "S1": {"Vzz_1e21_V_per_m2": -1.74, "asymmetry": 0.3, "isotope": "33S", "quadrupole_coupling_size_MHz": 2.91, "highest_NQR_line_MHz": 1.48}, "S2": {"Vzz_1e21_V_per_m2": -1.78, "asymmetry": 0.11, "isotope": "33S", "quadrupole_coupling_size_MHz": 2.99, "highest_NQR_line_MHz": 1.5}}}, "structure": {"cell": {"a": 3.628, "b": 5.097, "c": 12.418}, "sites": [["Hf", "2a", 0, 0, 0], ["Zr", "2a", 0, 0, 0.277], ["As", "4d", 0, 0.2364, 0.6382], ["S", "2b", 0, 0.5, 0.3532], ["S", "2b", 0, 0.5, 0.9275]], "relaxed_in": "r²SCAN", "starting_structure": "a calculated one from the Open Quantum Materials Database"}, "ground_state": {"method": "r²SCAN", "program": "dft", "energy_above_hull_meV_per_atom": 3, "magnetic_order": "none"}, "notes_on_the_results": {"notes": ["By Löwdin's projections, As's p orbital along the axis of Vzz holds 0.98 electrons, and the two across it 1.31 each on average. These counts move charge from anions to cations, so they compare only between sites with like neighbours, and to about 0.03 electron. In our tests such counts followed large changes of a gradient, but not always those of about 10%.", "At Hf, Zr, S1 and S2, a coarser mesh of k-points may change the gradient by up to a quarter, or by 0.04 × 10²¹ V/m² where it is small."]}, "run_times": {"this_property": ["r²SCAN single point with electric field gradients, 2 runs (6 atoms): 18 s (2,000 k-points) and 33 s (3,840 k-points) on 16 vCPUs (AMD EPYC).", "r²SCAN single point (6 atoms, 800 k-points): 34 s on 4 vCPUs (AMD EPYC).", "Together these used 16 vCPU-minutes."]}}